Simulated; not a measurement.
{"material": "amorphous Zr₀.₉La₀.₁O₁.₄₂N₀.₃₅ on monolayer WS₂", "family": "amorphous insulators on monolayer channels", "design": {"channel": "WS2", "host": "Zr", "guest": "La", "share": 0.1, "nitrogen": 0.2}, "what": "one cell of amorphous Zr₀.₉La₀.₁O₁.₄₂N₀.₃₅", "formula": "La4Zr35N14O55", "method": "Quenched from the melt with the learned potential PET-MAD, which also gave the vibrations, and relaxed with its cell in r²SCAN (our DFT code). The gap with vibrations is from one snapshot, so its difference from the gap at rest is noisy. A gap is at Γ. It passes over one filled level for every 20 anions, and up to as many empty ones that are spread over fewer than ten atoms. The optical permittivity is from r²SCAN in VASP.", "check_against_measurements": {"summary": "This method failed its check, against 20 barriers for holes by photoemission on MoS₂ and WS₂ of one or more layers. A change of insulator was 1.31 eV off (root mean square), where 0.5 was allowed and predicting no change gives 1.28. The values were 1.0 eV off, and the worst, one each of TiO₂ and ZnO, 2.5 eV. Three changes of channel on silica were 0.95 eV off, against 0.57. Six conduction edges by internal photoemission were from 0.4 eV too low to 1.4 eV too high. These figures are from before hydrogen was tethered to the anions in the melt. The channel's gap, which the barrier for electrons subtracts, is unchecked, as are the density, the permittivity and the bonds.", "properties": {}}, "caveats": ["By our own rule, a cell is partly crystallised if its cations' strongest Bragg peak is over half a perfect crystal's. Glassy ones have 0.15 to 0.4 of it, and some lie between.", "The hybrid's gaps of these glasses can miss those of real films by about 2 eV either way. Silica's is 9.9 eV against a measured 8.9 (Afanas'ev and Stesmans, 2000)."], "quench_ps": 14.1, "partly_crystallised": false, "density_g_cm3": 5.459, "optical_permittivity_zz": 5.045, "gap_ev": {"r2scan": 3.163, "hse06": 4.019, "dielectric_dependent_pbe0": 4.347, "dielectric_dependent_pbe0_with_vibrations": 4.366}, "cations": {"La": {"anions_around": 7.5, "median_bond_angstrom": 2.517}, "Zr": {"anions_around": 6.029, "median_bond_angstrom": 2.139}}, "largest_force_left_ev_angstrom": 0.034, "structure_from_learned_potential": {"lattice_angstrom": [[11.373, 0.0, 0.0], [0.0, 11.373, 0.0], [0.0, 0.0, 11.373]], "sites_fractional": [["Zr", 0.3932, 0.3352, 0.8247], ["O", 0.139, 0.1158, 0.2866], ["N", 0.2419, 0.4336, 0.8709], ["Zr", 0.8445, 0.2886, 0.8729], ["Zr", 0.2046, 0.8838, 0.6825], ["Zr", 0.8565, 0.5669, 0.9765], ["O", 0.2379, 0.5164, 0.1079], ["Zr", 0.8912, 0.5987, 0.3096], ["Zr", 0.3835, 0.8005, 0.3856], ["O", 0.2333, 0.4389, 0.3985], ["Zr", 0.8718, 0.4443, 0.5834], ["N", 0.5658, 0.6765, 0.6621], ["O", 0.981, 0.5296, 0.1002], ["Zr", 0.3808, 0.6458, 0.6562], ["Zr", 0.6514, 0.9593, 0.5217], ["Zr", 0.6725, 0.7771, 0.7675], ["Zr", 0.1084, 0.0134, 0.4325], ["O", 0.769, 0.3902, 0.7313], ["Zr", 0.1178, 0.533, 0.7591], ["O", 0.9324, 0.1812, 0.7304], ["O", 0.8005, 0.457, 0.2687], ["O", 0.7467, 0.7222, 0.3314], ["O", 0.4834, 0.2172, 0.7061], ["Zr", 0.0931, 0.2121, 0.6669], ["O", 0.4701, 0.3774, 0.4086], ["O", 0.3337, 0.2124, 0.4662], ["La", 0.3885, 0.4988, 0.261], ["O", 0.5076, 0.0742, 0.506], ["O", 0.941, 0.9835, 0.3837], ["N", 0.9417, 0.5976, 0.4912], ["N", 0.4174, 0.1482, 0.2259], ["O", 0.5566, 0.2773, 0.9219], ["O", 0.8749, 0.3273, 0.4652], ["O", 0.1327, 0.1812, 0.8366], ["Zr", 0.8392, 0.0294, 0.7264], ["O", 0.2539, 0.9321, 0.3604], ["O", 0.3317, 0.7462, 0.0396], ["N", 0.491, 0.4912, 0.8639], ["O", 0.7027, 0.6035, 0.0567], ["Zr", 0.9969, 0.8097, 0.8592], ["O", 0.3551, 0.2046, 0.9487], ["O", 0.0631, 0.5446, 0.3058], ["N", 0.226, 0.5496, 0.6031], ["Zr", 0.1118, 0.4285, 0.012], ["Zr", 0.3846, 0.8506, 0.9015], ["O", 0.4949, 0.6434, 0.372], ["N", 0.3626, 0.9913, 0.7677], ["O", 0.977, 0.4349, 0.8817], ["O", 0.4531, 0.4624, 0.6414], ["La", 0.5659, 0.7546, 0.1215], ["O", 0.3664, 0.9869, 0.0309], ["O", 0.0383, 0.393, 0.6523], ["La", 0.0696, 0.3287, 0.3352], ["O", 0.7738, 0.0923, 0.5717], ["O", 0.6877, 0.149, 0.1155], ["Zr", 0.1437, 0.6177, 0.4518], ["N", 0.1598, 0.8948, 0.8624], ["O", 0.0972, 0.2938, 0.1249], ["O", 0.7253, 0.9945, 0.3646], ["O", 0.1338, 0.6205, 0.9309], ["N", 0.7452, 0.1323, 0.8464], ["O", 0.5438, 0.8356, 0.4643], ["Zr", 0.7684, 0.0283, 0.0131], ["N", 0.1874, 0.0456, 0.6013], ["O", 0.6817, 0.2276, 0.3521], ["O", 0.9096, 0.985, 0.1329], ["O", 0.0995, 0.8023, 0.5144], ["O", 0.4308, 0.8772, 0.2352], ["Zr", 0.0206, 0.1262, 0.1316], ["Zr", 0.6215, 0.5073, 0.7179], ["Zr", 0.9384, 0.7591, 0.5885], ["Zr", 0.5059, 0.1701, 0.0654], ["N", 0.7593, 0.8085, 0.5858], ["O", 0.932, 0.7306, 0.0014], ["Zr", 0.4999, 0.2067, 0.3738], ["Zr", 0.748, 0.3076, 0.192], ["O", 0.7387, 0.6174, 0.8183], ["Zr", 0.233, 0.0651, 0.9125], ["O", 0.5629, 0.3433, 0.1547], ["Zr", 0.6442, 0.6806, 0.4816], ["O", 0.2726, 0.2769, 0.6717], ["O", 0.5552, 0.7954, 0.9055], ["O", 0.6394, 0.9645, 0.7133], ["Zr", 0.5974, 0.454, 0.0115], ["Zr", 0.3044, 0.0137, 0.2018], ["O", 0.962, 0.7588, 0.2545], ["Zr", 0.3339, 0.3844, 0.5335], ["O", 0.7044, 0.5225, 0.5491], ["N", 0.3198, 0.7071, 0.8034], ["O", 0.0282, 0.1728, 0.4884], ["O", 0.5747, 0.0297, 0.9686], ["O", 0.2602, 0.6787, 0.329], ["O", 0.3284, 0.7925, 0.5655], ["O", 0.8242, 0.9005, 0.8631], ["Zr", 0.5749, 0.1035, 0.8103], ["O", 0.1596, 0.0333, 0.0772], ["O", 0.7149, 0.8876, 0.1247], ["O", 0.4717, 0.5645, 0.0876], ["Zr", 0.3625, 0.1108, 0.6163], ["Zr", 0.8315, 0.8833, 0.2619], ["La", 0.118, 0.6964, 0.1282], ["N", 0.9917, 0.6734, 0.7379], ["N", 0.7725, 0.3842, 0.0115], ["O", 0.9848, 0.9149, 0.693], ["Zr", 0.3338, 0.5838, 0.9512], ["O", 0.9014, 0.2124, 0.252], ["O", 0.9136, 0.1648, 0.9945], ["Zr", 0.8397, 0.1473, 0.4159]]}, "structure_after_r2scan": {"lattice_angstrom": [[11.376, 0.065, -0.18], [0.065, 11.17, -0.032], [-0.18, -0.032, 11.552]], "sites_fractional": [["Zr", 0.3838, 0.3362, 0.8283], ["O", 0.1342, 0.1104, 0.2923], ["N", 0.2416, 0.4514, 0.865], ["Zr", 0.8512, 0.2804, 0.8728], ["Zr", 0.2423, 0.8928, 0.7129], ["Zr", 0.8537, 0.558, 0.9774], ["O", 0.2359, 0.5246, 0.092], ["Zr", 0.8836, 0.5976, 0.3126], ["Zr", 0.3804, 0.8008, 0.3864], ["O", 0.2225, 0.4428, 0.3981], ["Zr", 0.8695, 0.4421, 0.5852], ["N", 0.5699, 0.674, 0.6621], ["O", 0.9971, 0.52, 0.0823], ["Zr", 0.3842, 0.6502, 0.6637], ["Zr", 0.6487, 0.9594, 0.523], ["Zr", 0.6812, 0.7718, 0.7731], ["Zr", 0.108, 0.0045, 0.4414], ["O", 0.7701, 0.381, 0.7277], ["Zr", 0.1124, 0.5307, 0.7508], ["O", 0.9377, 0.1696, 0.7372], ["O", 0.8381, 0.4368, 0.256], ["O", 0.738, 0.7193, 0.3293], ["O", 0.4827, 0.2266, 0.7051], ["Zr", 0.0928, 0.2052, 0.6694], ["O", 0.4623, 0.387, 0.4076], ["O", 0.333, 0.2183, 0.4662], ["La", 0.3781, 0.4972, 0.2545], ["O", 0.509, 0.0807, 0.5074], ["O", 0.9372, 0.9801, 0.3826], ["N", 0.9422, 0.5906, 0.4861], ["N", 0.418, 0.1605, 0.2311], ["O", 0.5475, 0.2675, 0.9217], ["O", 0.8711, 0.3243, 0.4668], ["O", 0.139, 0.1999, 0.8445], ["Zr", 0.8372, 0.0224, 0.7272], ["O", 0.2617, 0.9418, 0.373], ["O", 0.3613, 0.7633, 0.0385], ["N", 0.4874, 0.4932, 0.8585], ["O", 0.7056, 0.595, 0.0671], ["Zr", 0.0076, 0.7939, 0.854], ["O", 0.3407, 0.2328, 0.9695], ["O", 0.0587, 0.5547, 0.2969], ["N", 0.2222, 0.5552, 0.6061], ["Zr", 0.1195, 0.4119, 0.0046], ["Zr", 0.4269, 0.8749, 0.9222], ["O", 0.4998, 0.649, 0.348], ["N", 0.3699, 0.008, 0.7842], ["O", 0.9808, 0.4284, 0.8793], ["O", 0.4525, 0.4672, 0.6348], ["La", 0.5701, 0.7386, 0.1519], ["O", 0.3748, 0.015, 0.0437], ["O", 0.0363, 0.3871, 0.6517], ["La", 0.0505, 0.3365, 0.3288], ["O", 0.775, 0.0895, 0.5727], ["O", 0.6842, 0.14, 0.1077], ["Zr", 0.1403, 0.6227, 0.448], ["N", 0.1527, 0.9155, 0.8601], ["O", 0.0963, 0.2869, 0.1262], ["O", 0.7178, 0.9937, 0.3684], ["O", 0.1383, 0.6571, 0.9099], ["N", 0.7469, 0.1273, 0.8487], ["O", 0.5371, 0.8324, 0.4733], ["Zr", 0.7688, 0.0162, 0.0101], ["N", 0.1948, 0.0445, 0.6059], ["O", 0.6816, 0.2319, 0.3462], ["O", 0.9076, 0.9731, 0.132], ["O", 0.0861, 0.8019, 0.4899], ["O", 0.4263, 0.8832, 0.2417], ["Zr", 0.0188, 0.1155, 0.1398], ["Zr", 0.6206, 0.4988, 0.7146], ["Zr", 0.9368, 0.761, 0.5825], ["Zr", 0.4971, 0.1641, 0.0655], ["N", 0.7572, 0.8027, 0.5786], ["O", 0.9302, 0.7246, 0.9929], ["Zr", 0.5034, 0.2149, 0.3774], ["Zr", 0.7466, 0.2971, 0.1853], ["O", 0.7375, 0.6038, 0.8239], ["Zr", 0.2288, 0.073, 0.9258], ["O", 0.5674, 0.3443, 0.1494], ["Zr", 0.6413, 0.6788, 0.4847], ["O", 0.269, 0.2813, 0.6691], ["O", 0.5796, 0.7876, 0.9106], ["O", 0.6381, 0.9624, 0.7109], ["Zr", 0.5953, 0.4521, 0.0074], ["Zr", 0.3025, 0.0239, 0.2151], ["O", 0.9468, 0.7527, 0.2454], ["Zr", 0.3265, 0.392, 0.5326], ["O", 0.7007, 0.5164, 0.5479], ["N", 0.3429, 0.7398, 0.8057], ["O", 0.0246, 0.1661, 0.4939], ["O", 0.5681, 0.0185, 0.957], ["O", 0.2578, 0.679, 0.3262], ["O", 0.3265, 0.7872, 0.5645], ["O", 0.8233, 0.8906, 0.8602], ["Zr", 0.576, 0.1095, 0.8078], ["O", 0.1613, 0.0253, 0.085], ["O", 0.706, 0.8863, 0.1274], ["O", 0.468, 0.5601, 0.0838], ["Zr", 0.3625, 0.1209, 0.6103], ["Zr", 0.8246, 0.8844, 0.2632], ["La", 0.1046, 0.6922, 0.1274], ["N", 0.9789, 0.6633, 0.7279], ["N", 0.7701, 0.3773, 0.0036], ["O", 0.9756, 0.9064, 0.6908], ["Zr", 0.3365, 0.602, 0.9458], ["O", 0.8972, 0.1983, 0.2539], ["O", 0.9137, 0.1561, 0.9994], ["Zr", 0.8388, 0.1436, 0.4197]]}, "run_times": ["r²SCAN and HSE06 on the channel in our DFT code, 2 runs (3 to 12 atoms): 22 to 28 s each on 16 vCPUs (AMD EPYC, Intel Xeon).", "melt, quench and vibrations of the glass with PET-MAD, 6 runs (108 atoms): 1,938 to 2,370 s each on 4 vCPUs (AMD EPYC).", "r²SCAN relaxation of the glass in our DFT code, 6 runs (108 atoms): 148 to 864 s each on 16 vCPUs (AMD EPYC, Intel Xeon).", "levels of the glass in our DFT code, once with HSE06 and twice with dielectric-dependent PBE0, 6 runs (108 atoms): 274 to 532 s each on 16 vCPUs (AMD EPYC, Intel Xeon).", "melt and quench of the film with PET-MAD, 16 runs (123 atoms): 1,666 to 1,966 s each on 4 vCPUs (AMD EPYC).", "relaxation of the sheet on the film with PET-MAD and D3, 16 runs (159 atoms): 408 to 501 s each on 4 vCPUs (AMD EPYC).", "r²SCAN+rVV10 relaxation of the stack in our DFT code, 16 runs (159 atoms): 70 to 209 s each on 16 vCPUs (AMD EPYC, Intel Xeon)."]}